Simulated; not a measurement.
{"formula": "Mg2Pd2In", "space_group": "P4/mbm", "property": "electric field gradients and quadrupole couplings", "method": {"name": "r²SCAN", "program": "our DFT code", "known_error": "In our tests on 74 crystals, 83 quadrupole couplings of various elements lay typically 10% from the measured ones, and within 25% four times in five, though small ones can be far off."}, "notes": ["The gradients are for atoms at rest. Vzz is the tensor's principal value of largest size. A coupling is the size of eQVzz/h, for the isotope's tabulated quadrupole moment Q (Stone, IAEA, INDC(NDS)-0833, 2021).", "Spin–orbit coupling is left out, which can move the gradients at and beside In. In our tests it moved some heavy elements' by next to nothing, and Bi's in Bi₂Se₃ by over half.", "The gradient at Pd is what is left of large parts that cancel. In our repeats of gradients over 0.3 × 10²¹ V/m² that passed our other checks, our DFT code's and VASP's sizes differed by over a quarter at 3 of 36 sites of Pd and 12 of 55 of Pt."], "caution": "Some of these results are doubtful; see the notes after them.", "values": {"sites": {"Mg": {"Vzz_1e21_V_per_m2": 1.12, "asymmetry": 0.35, "isotope": "25Mg", "quadrupole_coupling_size_MHz": 5.37, "highest_NQR_line_MHz": 1.57}, "Pd": {"Vzz_1e21_V_per_m2": 1.23, "asymmetry": 0.45, "isotope": "105Pd", "quadrupole_coupling_size_MHz": 19.7, "highest_NQR_line_MHz": 5.69}, "In": {"Vzz_1e21_V_per_m2": 17.9, "asymmetry": 0.0, "Vzz_axis": "along c", "isotope": "115In", "quadrupole_coupling_size_MHz": 333, "highest_NQR_line_MHz": 55.5}}}, "structure": {"cell": {"a": 7.285, "c": 3.363}, "sites": [["Mg", "4g", 0.151, 0.651, 0], ["Pd", "4h", 0.355, 0.855, 0.5], ["In", "2b", 0, 0, 0.5]], "relaxed_in": "r²SCAN", "starting_structure": "a calculated one from the Alexandria database"}, "ground_state": {"method": "r²SCAN", "program": "our DFT code", "energy_above_hull_meV_per_atom": 34, "magnetic_order": "none"}, "notes_on_the_results": {"notes": ["By Löwdin's projections, In's p orbital along the axis of Vzz holds 0.69 electrons, and the two across it 0.97 each on average. These counts move charge from anions to cations, so they compare only between sites with like neighbours, and to about 0.03 electron. In our tests such counts followed large changes of a gradient, but not always those of about 10%.", "At Mg and Pd, a coarser mesh of k-points may change the gradient by up to a quarter, or by 0.04 × 10²¹ V/m² where it is small.", "The remaining notes are on the crystal's structure and ground state.", "Another structure of this formula, one built by analogy with a form of Ca₂Pd₂In, in space group R-3m, lies 5 meV per atom below the crystal."]}, "run_times": {"this_property": ["Our DFT code, r²SCAN single point with electric field gradients, 2 runs (10 atoms): 7 s (1,078 k-points) and 9 s (2,176 k-points) on 16 vCPUs (AMD EPYC).", "Our DFT code, r²SCAN single point (10 atoms, 500 k-points): 28 s on 4 vCPUs (Intel Xeon).", "Together these used 6.1 vCPU-minutes."]}}